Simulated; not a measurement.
{"formula": "BaSr2CoF8", "space_group": "P2/m", "property": "refractive index and optical absorption", "method": {"name": "r²SCAN+U by independent particles, moved to HSE06's gap, without excitons, local fields, phonons or spin–orbit coupling", "program": "dft", "known_error": "We have no test on magnets, and in our tests on 54 other crystals with direct gaps over 1.2 eV, it missed the refractive index measured below the gap by 3% on average."}, "notes": ["In a magnet one shift for all transitions is crude, and those within an ion's own shell, which colour many such crystals, are missing.", "The onsets share the error of HSE06's gap. In our tests on 44 magnetic insulators of 3d metals, HSE06 missed the measured gap, mostly an edge of absorption, by 0.7 eV on average, and was usually too wide.", "The remaining notes are on the crystal's structure and ground state.", "In our tests on five chlorides and bromides, the gap in r²SCAN with a U was up to 1.5 eV too narrow. We have tested no fluoride, whose gap may be several eV too narrow.", "r²SCAN+U can choose the wrong magnetic order, or give one to a crystal that really has none."], "structure": {"cell": {"a": 4.215, "b": 7.946, "c": 5.637, "beta": 95.58}, "sites": [["Ba", "1a", 0, 0, 0], ["Sr", "2l", 0.5, 0.2692, 0.5], ["Co", "1b", 0, 0.5, 0], ["F", "2m", 0.4756, 0, 0.7299], ["F", "2n", 0.4183, 0.5, 0.2193], ["F", "4o", 0.0418, 0.2871, 0.7595]], "relaxed_in": "r²SCAN+U (U = 2.3 eV on Co)", "starting_structure": "a calculated one from the Alexandria database"}, "values": {"refractive_index_at_long_wavelengths": 1.51, "electronic_permittivity": 2.28, "refractive_index_at_589_nm": 1.52, "refractive_index_at_589_nm_by_polarisation": {"at 35° from a": 1.51, "along b": 1.52, "at 41° from c": 1.52}, "birefringence_at_long_wavelengths": 0.015, "birefringence_at_589_nm": 0.016, "abbe_number": 85, "onset_of_direct_absorption_at_1_per_μm_eV": 6.27, "onset_above_band_gap_eV": 0.73, "onset_of_direct_absorption_at_10_per_μm_eV": 8.0, "direct_absorption_at_589_nm_per_μm": 0, "efficiency_of_an_ideal_solar_cell_0.5_μm_thick_by_direct_absorption_percent": 0.0}, "ground_state": {"method": "r²SCAN+U", "program": "dft", "energy_above_hull_meV_per_atom": 87, "magnetic_order": "antiferromagnetic"}, "notes_on_the_results": {"notes": ["Every transition is moved up by 1.07 eV, which makes the least direct gap 5.54 eV, as in HSE06. That is also its band gap.", "The transition across r²SCAN+U's least direct gap is forbidden or nearly so: its Kane energy 2|p|²/m is under 0.01 eV. The first transition at that point whose mean Kane energy is 1 eV or more lies 2.87 eV higher.", "Direct absorption that is under 1 per μm, but can still matter in a thick piece, begins at the least direct gap of 5.54 eV.", "Some polarisation reaches 1 per μm at 6.25 eV, and each has done so by 7.18 eV. But they don't all reach it at once until 7.53 eV.", "Up to 13 eV, the mean ε₂, smoothed by 0.1 eV, has a peak of 0.52 at 8.1 eV."]}, "run_times": {"this_property": ["HSE06 single point with band energies (24 atoms, 20 k-points, bands at 3 k-points, spin-polarised): 48 s on 16 vCPUs (AMD EPYC).", "r²SCAN+U single point with independent-particle optics (24 atoms, 120 k-points, 60-point k-mesh for the optics, 221 bands, k·p interpolation between the k-points, spin-polarised): 1.8 min on 16 vCPUs (AMD EPYC).", "r²SCAN+U single point with independent-particle optics (24 atoms, 120 k-points, 1 k-point for the optics, 84 empty bands, spin-polarised): 57 s on 16 vCPUs (AMD EPYC).", "Together these used 57 vCPU-minutes."]}}